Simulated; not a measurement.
{"series": "Exchange of hydroxide, oxide or water for HF, to give Nb(V) with 2 × fluoride, at a net charge of q", "what_changes": "the net charge q, by protons", "about": "These values are gathered from the members' own records, and the series may have further members that aren't given here. A pair of members is compared in the methods that have both. The methods disagree on it if two put it in opposite orders, each by more than any stated margin, and it's otherwise too close to tell if one is within that margin. Signs are counted likewise. A percentage is null where the mean size is within the margin. Agreement between methods doesn't show that they're right.", "quantities": [{"quantity": "log₁₀ K of exchange, with 12 outer waters", "methods_and_checks": ["Single points in def2-TZVPD and SMD water, with any CCSD(T) in a local approximation (DLPNO) and near its basis limit, on B3LYP-D4's structures and vibrations of the lowest forms that a learned potential proposed, at 25 °C. Any CCSD(T) has ωB97M-V's outer waters. All methods share their arrangements, which scatter by about 6 kJ/mol a solute, so small differences between members may be chance. We found too few measured constants of this sort to check it. As a rough guide, this is the check of our binding constants. Against 553 binding constants that were measured, or follow from measured constants, ωB97M-V's values with 12 outer waters were 2.5 powers of ten off on average (50% of their mean size), with a mean error of +1.8.", "The local approximation can err more for a metal's oxo ions than for other species. On seven such reactions it was within 0.04 eV of canonical CCSD(T) for four, and off by 1.0, 2.2 and 2.3 powers of ten for the rest, the last being for HMnO₄'s pKa with no outer waters, which it puts at −2.0 against the canonical −4.3 (about 50% off)."], "members": [{"member": "q = 0", "note": "[NbOF(OH)₂(H₂O)₂] + HF ⇌ [NbOF₂(OH)(H₂O)₂] + H₂O.", "ωB97M-V": 4.7, "PBE0-D3(BJ)": 2.9, "r²SCAN-D4": 2.8, "CCSD(T)": 4.6}, {"member": "q = −1", "note": "[NbOF(OH)₃(H₂O)]⁻ + HF ⇌ [NbOF₂(OH)₂(H₂O)]⁻ + H₂O.", "ωB97M-V": 8.3, "PBE0-D3(BJ)": 7.1, "r²SCAN-D4": 7.7, "CCSD(T)": 7.8}], "agreement": {"margin": 0.5, "all methods": {"on_each_member's_sign": {"agree": 2, "disagree": 0}, "on_each_pair's_order": {"agree": 1, "disagree": 0}}, "PBE0-D3(BJ) against ωB97M-V": {"on_each_member's_sign": {"agree": 2, "disagree": 0}, "on_each_pair's_order": {"agree": 1, "disagree": 0}, "mean_difference": -1.5, "mean_absolute_difference_as_percent_of_the_mean_size": 23.1, "mean_absolute_difference_in_changes_between_members_as_percent_of_their_mean_size": 16.7}, "r²SCAN-D4 against ωB97M-V": {"on_each_member's_sign": {"agree": 2, "disagree": 0}, "on_each_pair's_order": {"agree": 1, "disagree": 0}, "mean_difference": -1.25, "mean_absolute_difference_as_percent_of_the_mean_size": 19.2, "mean_absolute_difference_in_changes_between_members_as_percent_of_their_mean_size": 36.1}, "CCSD(T) against ωB97M-V": {"on_each_member's_sign": {"agree": 2, "disagree": 0}, "on_each_pair's_order": {"agree": 1, "disagree": 0}, "mean_difference": -0.3, "mean_absolute_difference_as_percent_of_the_mean_size": 4.6, "mean_absolute_difference_in_changes_between_members_as_percent_of_their_mean_size": 11.1}}}, {"quantity": "log₁₀ K of exchange, with no outer waters", "methods_and_checks": ["Single points in def2-TZVPD and SMD water, with any CCSD(T) in a local approximation (DLPNO) and near its basis limit, on B3LYP-D4's structures and vibrations of the lowest forms that a learned potential proposed, at 25 °C. Each species' form was chosen by ωB97M-V, allowing for outer waters, and so needn't be its lowest without them, or in another method. We found too few measured constants of this sort to check it. As a rough guide, this is the check of our binding constants. Against 553 binding constants that were measured, or follow from measured constants, ωB97M-V's values with no outer waters were 9.3 powers of ten off on average (185% of their mean size), with a mean error of +9.3.", "The local approximation can err more for a metal's oxo ions than for other species. On seven such reactions it was within 0.04 eV of canonical CCSD(T) for four, and off by 1.0, 2.2 and 2.3 powers of ten for the rest, the last being for HMnO₄'s pKa with no outer waters, which it puts at −2.0 against the canonical −4.3 (about 50% off)."], "members": [{"member": "q = 0", "note": "[NbOF(OH)₂(H₂O)₂] + HF ⇌ [NbOF₂(OH)(H₂O)₂] + H₂O.", "ωB97M-V": 8.2, "PBE0-D3(BJ)": 7.9, "r²SCAN-D4": 8.6, "LC-ωPBE-D3(BJ)": 8.6, "CCSD(T)": 8.0}, {"member": "q = −1", "note": "[NbOF(OH)₃(H₂O)]⁻ + HF ⇌ [NbOF₂(OH)₂(H₂O)]⁻ + H₂O.", "ωB97M-V": 10.1, "PBE0-D3(BJ)": 9.6, "r²SCAN-D4": 10.0, "LC-ωPBE-D3(BJ)": 10.5, "CCSD(T)": 9.6}], "agreement": {"margin": 0.5, "all methods": {"on_each_member's_sign": {"agree": 2, "disagree": 0}, "on_each_pair's_order": {"agree": 1, "disagree": 0}}, "PBE0-D3(BJ) against ωB97M-V": {"on_each_member's_sign": {"agree": 2, "disagree": 0}, "on_each_pair's_order": {"agree": 1, "disagree": 0}, "mean_difference": -0.4, "mean_absolute_difference_as_percent_of_the_mean_size": 4.4, "mean_absolute_difference_in_changes_between_members_as_percent_of_their_mean_size": 10.5}, "r²SCAN-D4 against ωB97M-V": {"on_each_member's_sign": {"agree": 2, "disagree": 0}, "on_each_pair's_order": {"agree": 1, "disagree": 0}, "mean_difference": 0.15, "mean_absolute_difference_as_percent_of_the_mean_size": 2.7, "mean_absolute_difference_in_changes_between_members_as_percent_of_their_mean_size": 26.3}, "LC-ωPBE-D3(BJ) against ωB97M-V": {"on_each_member's_sign": {"agree": 2, "disagree": 0}, "on_each_pair's_order": {"agree": 1, "disagree": 0}, "mean_difference": 0.4, "mean_absolute_difference_as_percent_of_the_mean_size": 4.4, "mean_absolute_difference_in_changes_between_members_as_percent_of_their_mean_size": 0.0}, "CCSD(T) against ωB97M-V": {"on_each_member's_sign": {"agree": 2, "disagree": 0}, "on_each_pair's_order": {"agree": 1, "disagree": 0}, "mean_difference": -0.35, "mean_absolute_difference_as_percent_of_the_mean_size": 3.8, "mean_absolute_difference_in_changes_between_members_as_percent_of_their_mean_size": 15.8}}}, {"quantity": "the product's shortest bond from the centre to that ligand, in Å", "methods_and_checks": ["B3LYP-D4 in C-PCM water, with no outer waters. Each species' form was chosen by ωB97M-V, allowing for outer waters, and so needn't be its lowest without them, or in another method."], "members": [{"member": "q = 0", "note": "In [NbOF₂(OH)(H₂O)₂].", "B3LYP-D4": 1.941}, {"member": "q = −1", "note": "In [NbOF₂(OH)₂(H₂O)]⁻.", "B3LYP-D4": 1.987}]}]}